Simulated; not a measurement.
{"formula": "SbP4O12", "space_group": "C2/c", "property": "electric field gradients and quadrupole couplings", "method": {"name": "r²SCAN", "program": "dft", "known_error": "In our tests on 74 crystals, 83 quadrupole couplings of various elements lay typically 10% from the measured ones, and within 25% four times in five, though small ones can be far off."}, "notes": ["The gradients are for atoms at rest. Vzz is the tensor's principal value of largest size. A coupling is the size of eQVzz/h, for the isotope's tabulated quadrupole moment Q (Stone, IAEA, INDC(NDS)-0833, 2021). A site's number counts its element's sites in the structure's order.", "Spin–orbit coupling is left out, which can move the gradients at and beside Sb. In our tests it moved some heavy elements' by next to nothing, and Bi's in Bi₂Se₃ by over half."], "caution": "Some of these results are doubtful; see the notes after them.", "values": {"sites": {"Sb": {"Vzz_1e21_V_per_m2": -10.9, "asymmetry": 0.49, "Vzz_axis": "at 36° to its shortest bond (to O)", "isotope": "121Sb", "quadrupole_coupling_size_MHz": 143, "highest_NQR_line_MHz": 41.3}, "P1": {"Vzz_1e21_V_per_m2": -9.42, "asymmetry": 0.32}, "P2": {"Vzz_1e21_V_per_m2": -4.23, "asymmetry": 0.96}, "O1": {"Vzz_1e21_V_per_m2": 6.91, "asymmetry": 0.13, "isotope": "17O", "quadrupole_coupling_size_MHz": 4.28, "highest_NQR_line_MHz": 1.28}, "O2": {"Vzz_1e21_V_per_m2": 11.0, "asymmetry": 0.58, "isotope": "17O", "quadrupole_coupling_size_MHz": 6.82, "highest_NQR_line_MHz": 1.94}, "O3": {"Vzz_1e21_V_per_m2": 13.8, "asymmetry": 0.29, "isotope": "17O", "quadrupole_coupling_size_MHz": 8.51, "highest_NQR_line_MHz": 2.51}, "O4": {"Vzz_1e21_V_per_m2": 13.8, "asymmetry": 0.33, "isotope": "17O", "quadrupole_coupling_size_MHz": 8.52, "highest_NQR_line_MHz": 2.5}, "O5": {"Vzz_1e21_V_per_m2": 11.2, "asymmetry": 0.51, "isotope": "17O", "quadrupole_coupling_size_MHz": 6.94, "highest_NQR_line_MHz": 1.99}, "O6": {"Vzz_1e21_V_per_m2": 12.6, "asymmetry": 0.12, "isotope": "17O", "quadrupole_coupling_size_MHz": 7.79, "highest_NQR_line_MHz": 2.33}}}, "structure": {"cell": {"a": 11.973, "b": 8.571, "c": 10.128, "beta": 118.96}, "sites": [["Sb", "4c", 0.25, 0.25, 0], ["P", "8f", 0.016, 0.2303, 0.4778], ["P", "8f", 0.1845, -0.0016, 0.6986], ["O", "8f", 0.041, 0.3696, 0.4163], ["O", "8f", 0.0539, 0.2316, 0.9289], ["O", "8f", 0.0593, 0.0984, 0.153], ["O", "8f", 0.1468, 0.1359, 0.5814], ["O", "8f", 0.2181, 0.3987, 0.8172], ["O", "8f", 0.2315, 0.0598, 0.8555]], "relaxed_in": "r²SCAN", "starting_structure": "a calculated one from the Materials Project"}, "ground_state": {"method": "r²SCAN", "program": "dft", "energy_above_hull_meV_per_atom": 78, "magnetic_order": "none"}, "notes_on_the_results": {"notes": ["By Löwdin's projections, Sb's p orbital along the axis of Vzz holds 0.55 electrons, and the two across it 0.49 each on average. These counts move charge from anions to cations, so they compare only between sites with like neighbours, and to about 0.03 electron. In our tests an imbalance of under 0.2 electron followed the gradient poorly.", "At P1, P2, O1, O2, O3, O4, O5 and O6, a coarser mesh of k-points may change the gradient by up to a quarter, or by 0.04 × 10²¹ V/m² where it is small.", "Where the asymmetry is near 1, Vzz's sign and axis say little.", "The remaining notes are on the crystal's structure and ground state.", "Another structure of this formula, one from the Materials Project in space group C2/c too but with its atoms arranged differently, lies 36 meV per atom below the crystal.", "The ground state's bands, in r²SCAN, touch or overlap only slightly, and that functional can close a real gap."]}, "run_times": {"this_property": ["r²SCAN single point with electric field gradients, 2 runs (34 atoms): 26 s (128 k-points) and 4.2 min (245 k-points) on 16 vCPUs (Intel Xeon).", "r²SCAN single point (34 atoms, 245 k-points): 52 s on 16 vCPUs (Intel Xeon).", "Together these used 87 vCPU-minutes."]}}